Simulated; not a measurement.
{"material": "Pnma Co₂Si(001) on P6₃/m Ca₅P₃O₁₂F(10-11)", "family": "metals on semiconductors and insulators", "design": {"substrate": "Ca5P3O12F", "film": "Co2Si", "fit": 1}, "method": "One abrupt interface between two stoichiometric slabs in vacuum, at 0 K, with the film strained to the substrate. Indices are on the axes of each space group's standard setting. Each crystal was relaxed beforehand in r²SCAN+rVV10 in VASP. The learned potential PET-MAD ranked its faces and endings, and with D3 chose the arrangement, and but for magnetic metals and some other magnets set the film's thinning and inner displacements and each slab's far face, which DFT holds as they are. r²SCAN+rVV10 in our DFT code (PAW, 480 eV, dipole correction) relaxed up to 6 Å on each side of the interface, and the same atoms of each slab alone, for up to three pairs of endings. The values are those of the pair with the highest work of separation less the cost of its two cuts, which is the potential's less what the bare slabs gain in DFT. Band edges are those of the unstrained bulk crystals in HSE06, plus any spin–orbit shift from r²SCAN in VASP, lined up by the atoms' potentials in each slab's middle, and followed to the interface along any field there.", "check_against_measurements": {"summary": "The barriers were compared with published measurements on 249 pairs, whatever face was measured and with a pair's two barriers related by its measured gap, and were 0.45 eV off for electrons and 0.53 for holes (root mean square), with the largest misses on wide gaps. Their differences between two substrates under one metal beat predicting none, though for electrons only narrowly without the gaps of over 5 eV, but those between two metals on one substrate didn't: they were 0.44 eV off against 0.38, though 70% of those measured at 0.2 eV or more had the right sign. The works were compared with those of 62 pairs, mostly from liquid drops on ceramics or glass and then raised by 28% (the median by which the solid metals' calculated surface energies exceed their liquids' measured surface tensions), and were 0.76 J/m² too high on average, most of all on nitrides, SiC and diamond, and their differences were worse than predicting none (1.04 against 0.54 J/m²). The dipole is unchecked. Where two metals' barriers were calculated to differ by 0.65 eV or more, the measured difference was typically a third of that, so a ranking of metals is the calculation's, and may not hold in real contacts. The 25 electron barriers that were calculated at 0.6 eV or less, with 1.5 eV or more for holes, were 0.5 eV too low on average. About a fifth of the library was added after this comparison: most of its magnets, ordered alloys and semimetals, every crystal of over 24 atoms, and those with Pr, Nd or a noble gas. Eleven electron barriers with those metals, seven of them Cr's, were then 0.77 eV off, or 0.43 without Cr on BN, which was 2.2 eV too low. Three more were stopped unfinished.", "properties": {"electron barrier": {"bar": "missed, with an error in a change of substrate of 0.63 eV, against a bar of 0.40 and 1.31 for predicting no change", "least_change_taken_as_resolved": "0.65 eV"}, "hole barrier": {"bar": "missed, with an error in a change of substrate of 0.80 eV, against a bar of 0.40 and 1.71 for predicting no change", "least_change_taken_as_resolved": "0.8 eV"}}, "failed": {"a barrier's change between two metals on one substrate": "an error of 0.44 eV, against a bar of 0.40 and 0.38 for predicting no change", "work of separation": "an error in a change of 1.04 J/m², against a bar of 0.45 and 0.54 for predicting no change"}}, "known_limit": "Against measurements of liquid metals on crystals with a gap, this method's works of separation did worse than predicting no change. They are those of ideal, clean faces, and can be many times the measured ones, above all on diamond, SiC and nitrides.", "warnings": ["Co₂Si is taken to have no magnetic order, and so has no spin here, whether or not r²SCAN would give it a moment.", "Only those faces of Ca₅P₃O₁₂F that have small cells were tried, so it may have one of lower energy.", "Nothing tests how far the two crystals would react in time, or whether this interface could be grown. Other faces, endings or oxygen contents can give very different values."], "caution": "Some of these results are doubtful; see the notes after them.", "substrate": {"formula": "Ca5P3O12F", "space_group": "P6_3/m", "lattice_lengths_A": [9.32, 9.32, 6.859], "face": "(10-11)", "cells_in_the_ending": 1, "outer_planes_before_relaxing": "O, Ca at 0.4 Å, O₂ at 0.9 Å, CaPO at 1.3 Å (the cut goes through a plane of Ca₂, and leaves it partly filled, with Ca)", "on_the_relaxed_bare_face": "each element's outermost atom lies at a depth of 0.0 Å for O, 0.8 Å for Ca, 1.2 Å for F and 1.2 Å for P", "hse06_gap_eV": 7.54, "r2scan_rvv10_gap_without_spin_orbit_coupling_eV": 6.38, "spin_orbit_coupling_included": false, "bare_ionisation_energy_eV": 7.38, "bare_electron_affinity_eV": -0.16}, "film": {"formula": "Co2Si", "space_group": "Pnma", "lattice_lengths_A": [4.798, 3.659, 6.982], "face": "(001)", "cells_in_the_ending": 1, "outer_planes_before_relaxing": "CoSi, Co at 1.1 Å, Co at 1.5 Å, CoSi at 2.4 Å", "on_the_relaxed_bare_face": "each element's outermost atom lies at a depth of 0.0 Å for Co and 0.2 Å for Si", "note": "The lattice lengths are the unstrained crystal's, and the bare levels the strained film's.", "bare_work_function_eV": 4.7}, "fit": "6 cells of Co₂Si(001) on 1 of Ca₅P₃O₁₂F(10-11), with [100] along [1-210], in 98.7 Å² and 312 atoms; the film is strained by −2.9% and −3.5% in the plane and +2.9% along its normal", "values": {"electron_barrier_eV": 3.52, "hole_barrier_eV": 4.03, "work_of_separation_J_per_m2": 0.81, "shortest_distance_across_A": 1.75, "interface_dipole_eV": 1.34}, "standard_errors": {}, "definitions": {"electron_barrier_eV": "The substrate's conduction edge less the Fermi level.", "hole_barrier_eV": "The Fermi level less the substrate's valence edge.", "work_of_separation_J_per_m2": "The energy to part the interface into two relaxed slabs, with the film still strained.", "shortest_distance_across_A": "The shortest distance between an atom of the substrate and one of the film.", "interface_dipole_eV": "How far joining raises the film's levels against the substrate's, from where a common vacuum level puts them."}, "search": ["the learned potential PET-MAD, with D3's dispersion, relaxed 32 placings, and has a work of separation of 0.96 J/m² for this one", "Ca₅P₃O₁₂F ends, before relaxing and in one cell of its face, in O, Ca at 0.4 Å, O₂ at 0.9 Å, CaPO at 1.3 Å (the cut goes through a plane of Ca₂, and leaves it partly filled, with Ca)", "Co₂Si ends, before relaxing and in one cell of its face, in CoSi, Co at 1.1 Å, Co at 1.5 Å, CoSi at 2.4 Å"], "other_endings": [], "bonding": "shortest distance across 1.75 Å (Si–O, the film's atom first); contacts within 1.17 times their covalent radii and 0.7 Å of both atoms' shortest: Si–O 1.0 per nm² at 1.75 Å, Co–O 3.0 per nm² at 2.04–2.07 Å, Co–Ca 4.1 per nm² at 2.76–3.48 Å, Si–Ca 2.0 per nm² at 3.27–3.30 Å", "structure": {"cell_A": [[9.32, 0.0, 0.0], [4.66, 10.592, 0.0], [0.0, 0.0, 50.4]], "symbols": "O Ca O O P O Ca Ca F O O P O O O Ca O O P O Ca Ca O P O O Ca O O O P O O F Ca Ca O P O O O Ca Ca O O O P O Ca Ca F O O P O O O Ca O O P O Ca Ca O P O O Ca O O O P O O F Ca Ca O P O O O Ca Ca O O O P O Ca Ca F O O P O O O Ca O O P O Ca Ca O P O O Ca O O O P O O F Ca Ca O P O O O Ca Ca O O O P O Ca Ca F O O P O O O Ca O O P O Ca Ca O P O O Ca O O O P O O F Ca Ca O P O O Ca O Co Si Co Co Si Co Co Si Co Co Si Co Co Si Co Co Si Co Co Si Co Co Si Co Co Si Co Co Si Co Co Si Co Co Si Co Co Si Co Co Si Co Co Si Co Co Si Co Co Si Co Co Si Co Co Si Co Co Si Co Co Si Co Co Si Co Co Si Co Co Si Co Co Si Co Co Si Co Co Si Co Co Si Co Co Si Co Co Si Co Co Si Co Co Si Co Co Si Co Co Si Co Co Si Co Co Si Co Co Si Co Co Si Co Co Si Co Co Si Co Co Si Co Co Si Co Co Si Co Co Si Co Co Si Co Co Si Co Co Si Co Co Si Co", "substrate_atoms": 168, "positions_from_the_learned_potential_A": [[0.75, 0.37, 7.2], [13.19, 9.45, 7.98], [7.76, 10.39, 8.14], [9.15, 5.1, 8.28], [1.67, 0.18, 8.41], [7.36, 7.01, 8.33], [9.13, 2.87, 8.57], [11.49, 6.14, 9.04], [4.15, 7.11, 8.37], [5.38, 1.01, 9.11], [5.62, 9.68, 9.32], [8.39, 6.19, 9.07], [7.94, 0.85, 9.03], [6.86, 3.05, 9.28], [11.66, 8.7, 9.41], [9.26, 9.43, 9.49], [1.6, 1.49, 9.27], [9.55, 7.12, 9.58], [6.69, 1.57, 9.63], [2.02, 4.14, 10.14], [5.87, 7.46, 10.09], [3.62, 2.23, 10.25], [7.71, 5.69, 10.38], [11.91, 8.41, 10.91], [9.18, 3.08, 10.92], [7.64, 8.57, 11.12], [9.35, 0.66, 11.1], [6.77, 1.43, 11.17], [12.08, 6.88, 11.1], [10.63, 8.87, 11.62], [10.52, 3.68, 11.38], [3.86, 0.29, 11.42], [13.17, 9.11, 11.45], [4.71, 3.88, 11.45], [7.02, 3.85, 11.55], [9.24, 6.99, 11.98], [2.02, 2.56, 12.04], [7.71, 9.75, 12.11], [10.3, 4.85, 12.34], [5.47, 6.74, 12.37], [6.33, 10.27, 12.51], [3.49, 5.33, 12.79], [5.87, 0.15, 12.94], [7.65, 5.85, 13.26], [8.53, 9.31, 13.32], [8.44, 0.65, 13.34], [6.24, 6.3, 13.64], [7.44, 2.95, 13.67], [4.66, 9.06, 13.73], [2.38, 1.58, 14.13], [4.66, 1.62, 14.17], [10.1, 7.02, 14.25], [5.45, 5.14, 14.28], [8.23, 1.81, 14.32], [3.32, 7.12, 14.34], [11.31, 9.22, 14.5], [2.67, 4.0, 14.56], [9.32, 4.79, 14.6], [6.27, 7.47, 14.63], [9.59, 2.37, 14.8], [11.32, 7.73, 14.85], [6.54, 10.27, 15.39], [5.75, 3.15, 15.47], [8.23, 8.47, 15.48], [7.44, 1.35, 15.56], [2.66, 3.89, 16.09], [4.39, 9.24, 16.14], [7.71, 4.15, 16.31], [4.66, 6.83, 16.35], [11.31, 7.62, 16.39], [2.67, 2.39, 16.44], [10.66, 4.5, 16.61], [5.75, 9.81, 16.62], [8.53, 6.47, 16.66], [3.88, 4.6, 16.7], [9.32, 9.99, 16.78], [11.6, 10.04, 16.82], [9.32, 2.56, 17.22], [6.54, 8.67, 17.27], [7.74, 5.32, 17.31], [0.88, 0.38, 17.61], [5.45, 2.3, 17.62], [6.33, 5.77, 17.69], [3.47, 0.89, 18.04], [10.51, 6.29, 18.13], [7.65, 1.41, 18.48], [8.53, 4.87, 18.55], [3.78, 6.8, 18.57], [6.24, 1.85, 18.86], [12.1, 9.1, 18.9], [4.66, 4.62, 18.95], [7.04, 7.73, 19.35], [9.32, 7.77, 19.39], [10.1, 2.57, 19.47], [5.45, 0.7, 19.51], [3.57, 7.96, 19.55], [3.32, 2.68, 19.56], [11.31, 4.78, 19.73], [7.33, 10.15, 19.79], [9.32, 0.35, 19.82], [6.27, 3.03, 19.86], [4.93, 8.52, 20.03], [2.0, 3.29, 20.08], [6.54, 5.83, 20.61], [10.41, 9.3, 20.69], [8.23, 4.02, 20.71], [12.1, 7.5, 20.78], [7.32, 10.04, 21.32], [4.39, 4.8, 21.37], [12.37, 10.3, 21.54], [4.66, 2.39, 21.57], [1.99, 3.18, 21.61], [7.33, 8.54, 21.67], [1.34, 0.06, 21.84], [5.75, 5.37, 21.85], [8.53, 2.03, 21.89], [3.88, 0.16, 21.92], [9.32, 5.55, 22.01], [11.6, 5.6, 22.04], [4.66, 8.71, 22.44], [6.54, 4.22, 22.5], [7.74, 0.88, 22.54], [5.54, 6.53, 22.83], [10.2, 8.64, 22.88], [6.34, 1.34, 22.97], [8.14, 7.04, 23.18], [1.21, 1.82, 23.35], [12.38, 7.69, 23.78], [8.54, 0.4, 23.77], [3.76, 2.3, 23.88], [10.91, 8.03, 24.09], [2.81, 4.61, 24.13], [4.7, 0.14, 24.18], [7.0, 3.28, 24.64], [9.27, 3.27, 24.59], [5.48, 8.69, 24.9], [10.16, 6.74, 24.44], [3.51, 3.46, 24.87], [7.99, 8.88, 24.57], [1.96, 0.33, 25.07], [7.28, 5.73, 24.88], [4.67, 6.42, 24.96], [10.82, 9.06, 25.25], [4.87, 3.98, 25.41], [6.77, 9.41, 25.31], [6.71, 1.33, 26.07], [10.28, 4.9, 25.73], [12.87, 10.14, 25.86], [2.61, 3.03, 26.04], [7.38, 5.74, 26.42], [4.45, 0.53, 26.68], [2.92, 5.78, 26.58], [9.38, 8.64, 27.12], [7.1, 9.22, 26.82], [7.36, 4.27, 26.86], [6.07, 6.4, 26.95], [5.8, 0.99, 27.27], [3.59, 8.14, 26.99], [8.65, 6.44, 26.88], [0.3, 0.06, 27.52], [2.3, 1.08, 27.32], [5.1, 4.39, 27.72], [11.02, 10.35, 28.04], [12.26, 6.91, 27.58], [5.61, 2.2, 28.19], [10.92, 7.18, 28.25], [5.56, 8.34, 28.15], [3.97, 6.4, 28.67], [8.85, 1.15, 43.2], [1.8, 1.15, 43.04], [7.66, 2.92, 42.2], [10.01, 2.92, 41.88], [8.93, 1.15, 40.95], [1.98, 1.15, 40.67], [8.23, 2.92, 39.8], [1.32, 2.92, 39.49], [9.56, 1.15, 38.65], [2.57, 1.15, 38.26], [8.33, 2.92, 37.46], [10.57, 2.92, 37.14], [8.96, 1.16, 36.22], [1.88, 1.16, 35.91], [7.64, 2.92, 35.11], [9.97, 2.93, 34.71], [8.89, 1.15, 33.89], [1.99, 1.17, 33.56], [8.25, 2.91, 32.7], [1.3, 2.94, 32.41], [9.55, 1.17, 31.51], [2.57, 1.21, 31.12], [8.42, 2.89, 30.33], [1.36, 2.96, 30.15], [4.19, 1.15, 43.2], [6.46, 1.15, 43.04], [3.0, 2.92, 42.2], [5.35, 2.92, 41.88], [4.27, 1.15, 40.95], [6.64, 1.15, 40.67], [3.57, 2.92, 39.8], [5.98, 2.92, 39.49], [4.9, 1.15, 38.65], [7.23, 1.15, 38.26], [3.67, 2.92, 37.46], [5.91, 2.92, 37.14], [4.3, 1.16, 36.22], [6.54, 1.16, 35.91], [2.98, 2.92, 35.1], [5.31, 2.91, 34.71], [4.23, 1.15, 33.87], [6.64, 1.15, 33.56], [3.58, 2.92, 32.69], [5.97, 2.9, 32.36], [4.89, 1.14, 31.45], [7.23, 1.13, 31.14], [3.72, 2.98, 30.36], [5.99, 2.88, 30.04], [4.19, 4.68, 43.2], [6.46, 4.69, 43.04], [3.0, 6.45, 42.2], [5.35, 6.45, 41.88], [4.27, 4.69, 40.95], [6.64, 4.68, 40.67], [3.57, 6.45, 39.8], [5.98, 6.45, 39.49], [4.9, 4.68, 38.65], [7.23, 4.68, 38.26], [3.67, 6.45, 37.46], [5.91, 6.45, 37.14], [4.3, 4.69, 36.22], [6.54, 4.69, 35.91], [2.98, 6.45, 35.12], [5.3, 6.45, 34.73], [4.23, 4.68, 33.88], [6.64, 4.66, 33.57], [3.57, 6.45, 32.73], [5.93, 6.44, 32.51], [4.88, 4.68, 31.48], [7.22, 4.59, 31.17], [3.81, 6.44, 30.42], [6.16, 6.39, 30.34], [8.85, 4.68, 43.2], [11.12, 4.69, 43.04], [7.66, 6.45, 42.2], [10.01, 6.45, 41.88], [8.93, 4.69, 40.95], [11.3, 4.68, 40.67], [8.23, 6.45, 39.8], [10.64, 6.45, 39.49], [9.56, 4.68, 38.65], [2.57, 4.68, 38.26], [8.33, 6.45, 37.46], [10.57, 6.45, 37.14], [8.96, 4.69, 36.22], [11.2, 4.69, 35.91], [7.64, 6.45, 35.1], [9.97, 6.46, 34.7], [8.89, 4.69, 33.86], [11.3, 4.7, 33.57], [8.22, 6.46, 32.68], [10.6, 6.47, 32.38], [9.53, 4.71, 31.48], [2.54, 4.74, 31.16], [8.41, 6.43, 30.34], [10.61, 6.44, 30.06], [4.19, 8.21, 43.2], [6.46, 8.22, 43.04], [12.32, 9.98, 42.2], [5.35, 9.98, 41.88], [4.27, 8.22, 40.95], [6.64, 8.22, 40.67], [12.89, 9.98, 39.8], [5.98, 9.98, 39.49], [4.9, 8.22, 38.65], [7.23, 8.22, 38.26], [12.99, 9.98, 37.46], [5.91, 9.98, 37.14], [4.3, 8.22, 36.22], [6.54, 8.22, 35.91], [12.3, 9.98, 35.11], [5.31, 9.99, 34.72], [4.23, 8.22, 33.89], [6.65, 8.22, 33.57], [12.9, 9.98, 32.71], [5.95, 9.99, 32.46], [4.89, 8.2, 31.48], [7.22, 8.25, 31.12], [13.11, 9.96, 30.41], [6.05, 10.06, 30.25], [8.85, 8.21, 43.2], [11.12, 8.22, 43.04], [7.66, 9.98, 42.2], [10.01, 9.98, 41.88], [8.93, 8.22, 40.95], [11.3, 8.22, 40.67], [8.23, 9.98, 39.8], [10.64, 9.98, 39.49], [9.56, 8.22, 38.65], [11.89, 8.22, 38.26], [8.33, 9.98, 37.46], [10.57, 9.98, 37.14], [8.96, 8.22, 36.22], [11.2, 8.22, 35.91], [7.65, 9.99, 35.09], [9.97, 9.98, 34.7], [8.89, 8.23, 33.85], [11.3, 8.22, 33.57], [8.24, 10.0, 32.66], [10.63, 9.98, 32.35], [9.54, 8.25, 31.44], [11.88, 8.2, 31.15], [8.4, 10.0, 30.28], [10.7, 9.96, 29.97]], "relaxed_positions_A": [[0.75, 0.37, 7.2], [13.19, 9.45, 7.98], [7.76, 10.39, 8.14], [9.15, 5.1, 8.28], [1.67, 0.18, 8.41], [7.36, 7.01, 8.33], [9.13, 2.87, 8.57], [11.49, 6.14, 9.04], [4.15, 7.11, 8.37], [5.38, 1.01, 9.11], [5.62, 9.68, 9.32], [8.39, 6.19, 9.07], [7.94, 0.85, 9.03], [6.86, 3.05, 9.28], [11.66, 8.7, 9.41], [9.26, 9.43, 9.49], [1.6, 1.49, 9.27], [9.55, 7.12, 9.58], [6.69, 1.57, 9.63], [2.02, 4.14, 10.14], [5.87, 7.46, 10.09], [3.62, 2.23, 10.25], [7.71, 5.69, 10.38], [11.91, 8.41, 10.91], [9.18, 3.08, 10.92], [7.64, 8.57, 11.12], [9.35, 0.66, 11.1], [6.77, 1.43, 11.17], [12.08, 6.88, 11.1], [10.63, 8.87, 11.62], [10.52, 3.68, 11.38], [3.86, 0.29, 11.42], [13.17, 9.11, 11.45], [4.71, 3.88, 11.45], [7.02, 3.85, 11.55], [9.24, 6.99, 11.98], [2.02, 2.56, 12.04], [7.71, 9.75, 12.11], [10.3, 4.85, 12.34], [5.47, 6.74, 12.37], [6.33, 10.27, 12.51], [3.49, 5.33, 12.79], [5.87, 0.15, 12.94], [7.65, 5.85, 13.26], [8.53, 9.31, 13.32], [8.44, 0.65, 13.34], [6.24, 6.3, 13.64], [7.44, 2.95, 13.67], [4.66, 9.06, 13.73], [2.38, 1.58, 14.13], [4.66, 1.62, 14.17], [10.1, 7.02, 14.25], [5.45, 5.14, 14.28], [8.23, 1.81, 14.32], [3.32, 7.12, 14.34], [11.31, 9.22, 14.5], [2.67, 4.0, 14.56], [9.32, 4.79, 14.6], [6.27, 7.47, 14.63], [9.59, 2.37, 14.8], [11.32, 7.73, 14.85], [6.54, 10.27, 15.39], [5.75, 3.15, 15.47], [8.23, 8.47, 15.48], [7.44, 1.35, 15.56], [2.66, 3.89, 16.09], [4.39, 9.24, 16.14], [7.71, 4.15, 16.31], [4.66, 6.83, 16.35], [11.31, 7.62, 16.39], [2.67, 2.39, 16.44], [10.66, 4.5, 16.61], [5.75, 9.81, 16.62], [8.53, 6.47, 16.66], [3.88, 4.6, 16.7], [9.32, 9.99, 16.78], [11.6, 10.04, 16.82], [9.32, 2.56, 17.22], [6.54, 8.67, 17.27], [7.74, 5.32, 17.31], [0.88, 0.38, 17.61], [5.45, 2.3, 17.62], [6.33, 5.77, 17.69], [3.47, 0.89, 18.04], [10.51, 6.29, 18.13], [7.65, 1.41, 18.48], [8.53, 4.87, 18.55], [3.78, 6.8, 18.57], [6.24, 1.85, 18.86], [12.1, 9.1, 18.9], [4.66, 4.62, 18.95], [7.04, 7.73, 19.35], [9.32, 7.77, 19.39], [10.1, 2.57, 19.47], [5.45, 0.7, 19.51], [3.57, 7.96, 19.55], [3.32, 2.68, 19.56], [11.31, 4.78, 19.73], [7.33, 10.15, 19.79], [9.32, 0.35, 19.82], [6.27, 3.03, 19.86], [4.93, 8.52, 20.03], [2.0, 3.29, 20.08], [6.54, 5.83, 20.61], [10.41, 9.3, 20.69], [8.23, 4.02, 20.71], [12.1, 7.5, 20.78], [7.32, 10.04, 21.32], [4.39, 4.8, 21.37], [12.37, 10.3, 21.54], [4.66, 2.39, 21.57], [1.99, 3.18, 21.61], [7.33, 8.54, 21.67], [1.34, 0.06, 21.84], [5.75, 5.37, 21.85], [8.53, 2.03, 21.89], [3.88, 0.16, 21.92], [9.32, 5.55, 22.01], [11.6, 5.6, 22.04], [4.66, 8.71, 22.44], [6.54, 4.22, 22.5], [7.74, 0.88, 22.54], [5.54, 6.53, 22.83], [10.17, 8.61, 22.85], [6.33, 1.33, 22.95], [8.13, 7.04, 23.2], [1.2, 1.82, 23.37], [12.36, 7.68, 23.76], [8.54, 0.4, 23.77], [3.77, 2.33, 23.85], [10.89, 8.01, 24.07], [2.81, 4.65, 24.12], [4.68, 0.16, 24.21], [6.97, 3.29, 24.66], [9.25, 3.29, 24.56], [5.49, 8.7, 24.84], [10.16, 6.72, 24.44], [3.5, 3.48, 24.84], [8.02, 8.86, 24.58], [2.01, 0.33, 25.01], [7.24, 5.74, 24.88], [4.64, 6.45, 24.99], [10.8, 9.06, 25.22], [4.83, 4.0, 25.42], [6.77, 9.41, 25.28], [6.64, 1.35, 26.02], [10.26, 4.89, 25.76], [12.79, 10.15, 25.87], [2.55, 3.02, 25.98], [7.37, 5.74, 26.42], [4.41, 0.52, 26.68], [2.87, 5.76, 26.64], [9.35, 8.64, 27.09], [7.07, 9.23, 26.8], [7.33, 4.27, 26.85], [6.06, 6.4, 26.96], [5.77, 1.01, 27.25], [3.61, 8.1, 26.9], [8.64, 6.44, 26.87], [0.29, 0.07, 27.42], [2.27, 1.09, 27.27], [5.07, 4.4, 27.73], [11.04, 10.38, 27.99], [12.24, 6.93, 27.59], [5.58, 2.21, 28.17], [10.92, 7.28, 28.27], [5.54, 8.36, 28.15], [3.98, 6.46, 28.67], [8.92, 1.14, 43.29], [1.88, 1.14, 43.13], [7.74, 2.9, 42.29], [10.08, 2.9, 41.97], [9.0, 1.14, 41.04], [2.05, 1.14, 40.76], [8.3, 2.9, 39.89], [1.4, 2.9, 39.58], [9.64, 1.14, 38.74], [2.65, 1.14, 38.35], [8.41, 2.9, 37.55], [10.65, 2.9, 37.23], [9.03, 1.14, 36.31], [1.96, 1.14, 35.99], [7.73, 2.9, 35.18], [10.06, 2.91, 34.78], [8.96, 1.13, 33.95], [2.07, 1.15, 33.64], [8.31, 2.88, 32.75], [1.37, 2.92, 32.46], [9.59, 1.16, 31.53], [2.63, 1.19, 31.2], [8.46, 2.88, 30.33], [1.41, 2.94, 30.19], [4.26, 1.14, 43.29], [6.54, 1.14, 43.13], [3.08, 2.9, 42.29], [5.42, 2.9, 41.97], [4.34, 1.14, 41.04], [6.71, 1.14, 40.76], [3.64, 2.9, 39.89], [6.06, 2.9, 39.58], [4.98, 1.14, 38.74], [7.31, 1.14, 38.35], [3.75, 2.9, 37.55], [5.99, 2.9, 37.23], [4.37, 1.14, 36.31], [6.61, 1.14, 35.99], [3.07, 2.9, 35.18], [5.4, 2.89, 34.77], [4.31, 1.13, 33.94], [6.71, 1.12, 33.63], [3.66, 2.9, 32.75], [6.04, 2.88, 32.39], [4.93, 1.14, 31.47], [7.29, 1.12, 31.2], [3.75, 2.97, 30.4], [6.03, 2.92, 30.07], [4.26, 4.67, 43.29], [6.54, 4.67, 43.13], [3.08, 6.43, 42.29], [5.42, 6.43, 41.97], [4.34, 4.67, 41.04], [6.71, 4.67, 40.76], [3.64, 6.43, 39.89], [6.06, 6.43, 39.58], [4.98, 4.67, 38.74], [7.31, 4.67, 38.35], [3.75, 6.43, 37.55], [5.99, 6.43, 37.23], [4.37, 4.67, 36.31], [6.61, 4.67, 35.99], [3.07, 6.44, 35.18], [5.4, 6.43, 34.79], [4.31, 4.66, 33.94], [6.72, 4.64, 33.65], [3.64, 6.44, 32.78], [6.01, 6.43, 32.53], [4.91, 4.67, 31.52], [7.28, 4.56, 31.25], [3.85, 6.43, 30.42], [6.18, 6.37, 30.37], [8.92, 4.67, 43.29], [11.2, 4.67, 43.13], [7.74, 6.43, 42.29], [10.08, 6.43, 41.97], [9.0, 4.67, 41.04], [11.37, 4.67, 40.76], [8.3, 6.43, 39.89], [10.72, 6.43, 39.58], [9.64, 4.67, 38.74], [2.65, 4.67, 38.35], [8.41, 6.43, 37.55], [10.65, 6.43, 37.23], [9.03, 4.67, 36.31], [11.27, 4.67, 35.99], [7.74, 6.44, 35.17], [10.06, 6.44, 34.77], [8.97, 4.67, 33.92], [11.38, 4.68, 33.65], [8.3, 6.43, 32.72], [10.67, 6.45, 32.4], [9.58, 4.67, 31.5], [2.61, 4.74, 31.24], [8.43, 6.4, 30.36], [10.64, 6.39, 30.09], [4.26, 8.2, 43.29], [6.54, 8.2, 43.13], [12.4, 9.96, 42.29], [5.42, 9.96, 41.97], [4.34, 8.2, 41.04], [6.71, 8.2, 40.76], [12.96, 9.96, 39.89], [6.06, 9.96, 39.58], [4.98, 8.2, 38.74], [7.31, 8.2, 38.35], [13.07, 9.96, 37.55], [5.99, 9.96, 37.23], [4.37, 8.2, 36.31], [6.61, 8.2, 35.99], [12.39, 9.97, 35.18], [5.4, 9.97, 34.79], [4.3, 8.21, 33.95], [6.73, 8.21, 33.64], [12.97, 9.96, 32.76], [6.02, 9.97, 32.49], [4.93, 8.18, 31.51], [7.28, 8.23, 31.19], [13.14, 9.95, 30.43], [6.09, 10.03, 30.28], [8.92, 8.2, 43.29], [11.2, 8.2, 43.13], [7.74, 9.96, 42.29], [10.08, 9.96, 41.97], [9.0, 8.2, 41.04], [11.37, 8.2, 40.76], [8.3, 9.96, 39.89], [10.72, 9.96, 39.58], [9.64, 8.2, 38.74], [11.97, 8.2, 38.35], [8.41, 9.96, 37.55], [10.65, 9.96, 37.23], [9.03, 8.2, 36.31], [11.27, 8.2, 35.99], [7.74, 9.97, 35.17], [10.06, 9.96, 34.77], [8.97, 8.21, 33.91], [11.37, 8.21, 33.64], [8.31, 9.98, 32.71], [10.71, 9.97, 32.33], [9.58, 8.23, 31.47], [11.95, 8.17, 31.24], [8.45, 9.98, 30.32], [10.74, 9.89, 29.97]], "largest_force_eV_per_A": 0.042}, "notes_on_the_results": {"warnings": ["Ca₅P₃O₁₂F's bare levels, and so the dipole, are those of its partly filled plane, and may be far from a real surface's. So may the line-up, where the crystals hardly bond.", "Alone, the slab of Ca₅P₃O₁₂F has rearranged, moving an atom of F by 1.3 Å, much as in the joined cell. Its bare levels are that slab's, and the work is measured against it.", "Co₂Si relaxed to a volume 6% under that of the measured structure from which it started."]}, "run_times": ["structure search with the learned potential PET-MAD and D3 (312 atoms): 1,281 s on 16 vCPUs (AMD EPYC).", "r²SCAN+rVV10 potentials and edges of a bulk crystal in our DFT code (42 atoms): 20 s on 16 vCPUs (AMD EPYC).", "HSE06 band edges of a bulk crystal in our DFT code (42 atoms): 17 s on 60 vCPUs (AMD EPYC).", "r²SCAN+rVV10 relaxation of a slab in our DFT code, 3 runs (144 to 312 atoms): 112 to 2,360 s each on 16 vCPUs (AMD EPYC, Intel Xeon).", "r²SCAN+rVV10 single point of a slab in our DFT code (312 atoms): 1,004 s on 60 vCPUs (AMD EPYC).", "r²SCAN+rVV10 single point of a slab in our DFT code, 2 runs (144 to 168 atoms): 259 to 354 s each on 16 vCPUs (Intel Xeon)."]}